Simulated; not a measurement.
{"material": "Si₀.₀₃₁₂₅Ge₀.₉₆₈₇₅/In₀.₃₁₂₅Al₀.₁₈₇₅Ga₀.₅P on Ge(110)", "family": "junctions between semiconductors of different families", "design": {"substrate": "Ge", "face": "110", "first": "Si0.03125Ge0.96875", "second": "In0.3125Al0.1875Ga0.5P"}, "junction": "Si₀.₀₃₁₂₅Ge₀.₉₆₈₇₅/In₀.₃₁₂₅Al₀.₁₈₇₅Ga₀.₅P on Ge(110)", "substrate": "Ge", "face": "110", "method": "VASP. Each layer is strained to the substrate's lattice and relaxed in r²SCAN+rVV10. Its band edges are HSE06's, plus the shift that spin–orbit coupling gives the valence edge in r²SCAN. A superlattice of the two, relaxed in r²SCAN, lines them up. An alloy's conduction edge is the centre of its lowest unfolded valley. Its valence edge comes from the centre of its cell's three top levels, split again by the standard three-band formula, with its parents' calculated splitting under this strain and the cell's own strength of spin–orbit coupling.", "check_against_measurements": {"summary": "Against 14 measured junctions between families, the barrier for holes missed by 0.38 eV on average and by up to 0.75. Ten have germanium or its tin alloy as one side, six of them from one laboratory, and all ten steps came out too large in size. Only two join a III–V to a II–VI, and both came out about 0.2 eV too small. The other two, with silicon and copper chloride, came out 0.6 eV too small, and silicon-rich layers were left out of these rules after that was seen. Ten were measured on (001), where the offset depends on the interface's make-up, and all were calculated on (110). Barriers for electrons missed by 0.34 on average, their changes were no better than predicting none, and the gaps weren't scored.", "properties": {"barrier for holes": {"bar": "missed, with values 0.38 eV off on average against a bar of 0.34, though its error in a change is 0.17 where predicting no change has 0.49", "least_change_taken_as_resolved": "0.65 eV"}}, "failed": {"barrier for electrons": "an error in a change of 0.34 eV, against a bar of 0.17 and 0.33 for predicting no change"}}, "limits": "The atoms are at rest and the interfaces abrupt. Each layer is taken as coherent and uniform, whether or not it could be grown so. This method's gaps are mostly too small, by up to about 0.3 eV in cubic III–V compounds, 0.5 in cubic II–VI ones and 0.9 in ZnO, so it can close a narrow gap that is really open. Real interfaces between families mix and dope each other, which is left out. Against the centre of the top levels in cells of 256 atoms, in r²SCAN without spin–orbit coupling, an alloy's valence edge was mostly within 0.04 eV, but up to 0.12 too low in alloys of very unlike anions, whose highest, partly localised level lay up to 0.18 above it. The small cell also mixes the valleys, so the conduction edge can lie 0.3 eV above the cell's lowest level, and is then uncertain by about 0.1.", "definition": "A barrier is the step in energy that a carrier meets in passing from the first layer into the second, as the mean of the superlattice's two interfaces. For electrons it is the second layer's conduction edge less the first's, and for holes the first layer's valence edge less the second's.", "barriers_eV": {"HSE06": {"electrons": 0.37, "holes": 1.031}, "HSE06 with spin–orbit coupling": {"electrons": 0.37, "holes": 1.111}}, "alignment_as_calculated": "of type I, with both carriers in the first layer, though its smaller barrier is near enough to zero for the method's error to change the type", "first_layer": {"material": "Si0.03125Ge0.96875", "cell": "one special quasirandom structure of 32 atoms", "unstrained_a_by_Vegards_law_A": 5.643, "mean_strain_in_plane_percent": 0.12, "strain_along_growth_axis_percent": -0.03, "mean_tensile_stress_in_plane_GPa": 0.3, "mean_bond_lengths_A": {"Ge–Ge": 2.448, "Si–Ge": 2.41}, "band_gap_eV": {"HSE06": 0.812, "HSE06 with spin–orbit coupling": 0.724}, "HSE06_valleys_above_conduction_edge_eV": {"L": [0.0, 0.0, 0.02, 0.02], "Γ": [0.15], "Δ": [0.22, 0.22, 0.22], "X": [0.4, 0.4, 0.39]}, "splitting_of_top_two_valence_bands_from_its_parents_under_this_strain_eV": 0.01, "small_cells_own_highest_level_above_the_valence_edge_eV": -0.0, "structure_before_relaxing": {"cell_A": [[7.99, 0.0, 0.0], [0.0, 11.3, 0.0], [0.0, 0.0, 7.974]], "symbols": ["Si", "Ge", "Ge", "Ge", "Ge", "Ge", "Ge", "Ge", "Ge", "Ge", "Ge", "Ge", "Ge", "Ge", "Ge", "Ge", "Ge", "Ge", "Ge", "Ge", "Ge", "Ge", "Ge", "Ge", "Ge", "Ge", "Ge", "Ge", "Ge", "Ge", "Ge", "Ge"], "positions_A": [[0.0, 0.0, 0.997], [0.0, 1.412, 2.99], [1.998, 2.825, 2.99], [1.998, 4.238, 0.997], [0.0, 0.0, 4.984], [0.0, 1.412, 6.978], [1.998, 2.825, 6.978], [1.998, 4.238, 4.984], [0.0, 5.65, 0.997], [0.0, 7.062, 2.99], [1.998, 8.475, 2.99], [1.998, 9.888, 0.997], [0.0, 5.65, 4.984], [0.0, 7.062, 6.978], [1.998, 8.475, 6.978], [1.998, 9.888, 4.984], [3.995, 0.0, 0.997], [3.995, 1.412, 2.99], [5.993, 2.825, 2.99], [5.993, 4.238, 0.997], [3.995, 0.0, 4.984], [3.995, 1.412, 6.978], [5.993, 2.825, 6.978], [5.993, 4.238, 4.984], [3.995, 5.65, 0.997], [3.995, 7.062, 2.99], [5.993, 8.475, 2.99], [5.993, 9.888, 0.997], [3.995, 5.65, 4.984], [3.995, 7.062, 6.978], [5.993, 8.475, 6.978], [5.993, 9.888, 4.984]]}, "structure_after_relaxing": {"cell_A": [[7.99, 0.0, 0.0], [0.0, 11.3, 0.0], [0.0, 0.0, 7.978]], "symbols": ["Si", "Ge", "Ge", "Ge", "Ge", "Ge", "Ge", "Ge", "Ge", "Ge", "Ge", "Ge", "Ge", "Ge", "Ge", "Ge", "Ge", "Ge", "Ge", "Ge", "Ge", "Ge", "Ge", "Ge", "Ge", "Ge", "Ge", "Ge", "Ge", "Ge", "Ge", "Ge"], "positions_A": [[-0.0, -0.001, 0.997], [0.0, 1.39, 2.965], [1.993, 2.818, 2.988], [1.998, 4.238, 0.997], [0.0, -0.001, 4.986], [-0.0, 1.39, 7.008], [1.993, 2.818, 6.985], [1.993, 4.231, 4.986], [0.0, 5.649, 0.997], [0.0, 7.063, 2.992], [1.993, 8.481, 2.988], [1.971, 9.91, 0.997], [0.0, 5.649, 4.986], [0.0, 7.063, 6.981], [1.993, 8.481, 6.985], [1.997, 9.888, 4.986], [3.995, -0.0, 0.997], [3.995, 1.414, 2.991], [5.997, 2.818, 2.988], [5.993, 4.238, 0.997], [3.995, -0.0, 4.986], [3.995, 1.414, 6.981], [5.997, 2.818, 6.985], [5.998, 4.231, 4.986], [3.995, 5.65, 0.997], [3.995, 7.07, 2.987], [5.997, 8.481, 2.988], [6.02, 9.91, 0.997], [3.995, 5.649, 4.986], [3.995, 7.07, 6.985], [5.997, 8.481, 6.985], [5.993, 9.888, 4.986]]}}, "second_layer": {"material": "In0.3125Al0.1875Ga0.5P", "cell": "one special quasirandom structure of 32 atoms", "unstrained_a_by_Vegards_law_A": 5.581, "mean_strain_in_plane_percent": 1.24, "strain_along_growth_axis_percent": -0.81, "mean_tensile_stress_in_plane_GPa": 2.2, "mean_bond_lengths_A": {"Al–P": 2.39, "Ga–P": 2.384, "In–P": 2.535}, "band_gap_eV": {"HSE06": 2.213, "HSE06 with spin–orbit coupling": 2.205}, "HSE06_valleys_above_conduction_edge_eV": {"X": [0.0, 0.01, 0.0], "Δ": [0.04, 0.04, 0.02], "Γ": [0.02], "L": [0.05, 0.09, 0.24, 0.26]}, "splitting_of_top_two_valence_bands_from_its_parents_under_this_strain_eV": 0.114, "small_cells_own_highest_level_above_the_valence_edge_eV": 0.026, "structure_before_relaxing": {"cell_A": [[7.99, 0.0, 0.0], [0.0, 11.3, 0.0], [0.0, 0.0, 7.835]], "symbols": ["In", "P", "Ga", "P", "Ga", "P", "Ga", "P", "In", "P", "Ga", "P", "In", "P", "Al", "P", "Ga", "P", "Ga", "P", "Ga", "P", "Al", "P", "In", "P", "In", "P", "Ga", "P", "Al", "P"], "positions_A": [[0.0, 0.0, 0.979], [0.0, 1.412, 2.938], [1.998, 2.825, 2.938], [1.998, 4.238, 0.979], [0.0, 0.0, 4.897], [0.0, 1.412, 6.855], [1.998, 2.825, 6.855], [1.998, 4.238, 4.897], [0.0, 5.65, 0.979], [0.0, 7.062, 2.938], [1.998, 8.475, 2.938], [1.998, 9.888, 0.979], [0.0, 5.65, 4.897], [0.0, 7.062, 6.855], [1.998, 8.475, 6.855], [1.998, 9.888, 4.897], [3.995, 0.0, 0.979], [3.995, 1.412, 2.938], [5.993, 2.825, 2.938], [5.993, 4.238, 0.979], [3.995, 0.0, 4.897], [3.995, 1.412, 6.855], [5.993, 2.825, 6.855], [5.993, 4.238, 4.897], [3.995, 5.65, 0.979], [3.995, 7.062, 2.938], [5.993, 8.475, 2.938], [5.993, 9.888, 0.979], [3.995, 5.65, 4.897], [3.995, 7.062, 6.855], [5.993, 8.475, 6.855], [5.993, 9.888, 4.897]]}, "structure_after_relaxing": {"cell_A": [[7.99, 0.0, 0.0], [0.0, 11.3, 0.0], [0.0, 0.0, 7.829]], "symbols": ["In", "P", "Ga", "P", "Ga", "P", "Ga", "P", "In", "P", "Ga", "P", "In", "P", "Al", "P", "Ga", "P", "Ga", "P", "Ga", "P", "Al", "P", "In", "P", "In", "P", "Ga", "P", "Al", "P"], "positions_A": [[0.02, 0.008, 0.965], [-0.0, 1.477, 3.036], [2.029, 2.76, 2.971], [1.998, 4.043, 0.969], [0.017, 0.033, 4.904], [0.01, 1.5, 6.745], [2.031, 2.756, 6.819], [2.101, 4.156, 4.908], [0.018, 5.616, 0.957], [0.106, 7.163, 2.936], [2.039, 8.522, 2.975], [2.111, 9.837, 0.982], [0.014, 5.616, 4.914], [-0.006, 7.259, 6.849], [2.028, 8.519, 6.82], [2.001, 9.949, 4.898], [3.977, 0.012, 0.968], [3.993, 1.374, 2.939], [5.959, 2.767, 2.972], [5.993, 4.068, 0.979], [3.982, 0.022, 4.906], [3.984, 1.393, 6.851], [5.961, 2.768, 6.821], [5.883, 4.183, 4.898], [3.978, 5.611, 0.954], [3.898, 7.044, 3.036], [5.962, 8.512, 2.97], [5.881, 9.921, 0.884], [3.973, 5.615, 4.905], [3.994, 7.134, 6.737], [5.956, 8.531, 6.812], [5.994, 10.033, 4.983]]}}, "superlattice_before_relaxing": {"cell_A": [[7.99, 0.0, 0.0], [0.0, 11.3, 0.0], [0.0, 0.0, 31.613]], "symbols": ["Si", "Ge", "Ge", "Ge", "Ge", "Ge", "Ge", "Ge", "Ge", "Ge", "Ge", "Ge", "Ge", "Ge", "Ge", "Ge", "Ge", "Ge", "Ge", "Ge", "Ge", "Ge", "Ge", "Ge", "Ge", "Ge", "Ge", "Ge", "Ge", "Ge", "Ge", "Ge", "Si", "Ge", "Ge", "Ge", "Ge", "Ge", "Ge", "Ge", "Ge", "Ge", "Ge", "Ge", "Ge", "Ge", "Ge", "Ge", "Ge", "Ge", "Ge", "Ge", "Ge", "Ge", "Ge", "Ge", "Ge", "Ge", "Ge", "Ge", "Ge", "Ge", "Ge", "Ge", "In", "P", "Ga", "P", "Ga", "P", "Ga", "P", "In", "P", "Ga", "P", "In", "P", "Al", "P", "Ga", "P", "Ga", "P", "Ga", "P", "Al", "P", "In", "P", "In", "P", "Ga", "P", "Al", "P", "In", "P", "Ga", "P", "Ga", "P", "Ga", "P", "In", "P", "Ga", "P", "In", "P", "Al", "P", "Ga", "P", "Ga", "P", "Ga", "P", "Al", "P", "In", "P", "In", "P", "Ga", "P", "Al", "P"], "positions_A": [[7.99, 11.299, 0.997], [0.0, 1.39, 2.965], [1.993, 2.818, 2.988], [1.998, 4.238, 0.997], [0.0, 11.299, 4.986], [0.0, 1.39, 7.008], [1.993, 2.818, 6.985], [1.993, 4.231, 4.986], [0.0, 5.649, 0.997], [0.0, 7.063, 2.992], [1.993, 8.481, 2.988], [1.971, 9.91, 0.997], [0.0, 5.649, 4.986], [0.0, 7.063, 6.981], [1.993, 8.481, 6.985], [1.997, 9.888, 4.986], [3.995, 11.3, 0.997], [3.995, 1.414, 2.991], [5.997, 2.818, 2.988], [5.993, 4.238, 0.997], [3.995, 11.3, 4.986], [3.995, 1.414, 6.981], [5.997, 2.818, 6.985], [5.998, 4.231, 4.986], [3.995, 5.65, 0.997], [3.995, 7.07, 2.987], [5.997, 8.481, 2.988], [6.02, 9.91, 0.997], [3.995, 5.649, 4.986], [3.995, 7.07, 6.985], [5.997, 8.481, 6.985], [5.993, 9.888, 4.986], [7.99, 11.299, 8.975], [0.0, 1.39, 10.943], [1.993, 2.818, 10.966], [1.998, 4.238, 8.975], [0.0, 11.299, 12.964], [0.0, 1.39, 14.986], [1.993, 2.818, 14.963], [1.993, 4.231, 12.964], [0.0, 5.649, 8.975], [0.0, 7.063, 10.97], [1.993, 8.481, 10.966], [1.971, 9.91, 8.975], [0.0, 5.649, 12.964], [0.0, 7.063, 14.959], [1.993, 8.481, 14.963], [1.997, 9.888, 12.964], [3.995, 11.3, 8.975], [3.995, 1.414, 10.969], [5.997, 2.818, 10.966], [5.993, 4.238, 8.975], [3.995, 11.3, 12.964], [3.995, 1.414, 14.959], [5.997, 2.818, 14.963], [5.998, 4.231, 12.964], [3.995, 5.65, 8.975], [3.995, 7.07, 10.965], [5.997, 8.481, 10.966], [6.02, 9.91, 8.975], [3.995, 5.649, 12.964], [3.995, 7.07, 14.963], [5.997, 8.481, 14.963], [5.993, 9.888, 12.964], [0.02, 0.008, 16.921], [7.99, 1.477, 18.992], [2.029, 2.76, 18.927], [1.998, 4.043, 16.924], [0.017, 0.033, 20.86], [0.01, 1.5, 22.701], [2.031, 2.756, 22.775], [2.101, 4.156, 20.864], [0.018, 5.616, 16.912], [0.106, 7.163, 18.892], [2.039, 8.522, 18.931], [2.111, 9.837, 16.938], [0.014, 5.616, 20.87], [7.984, 7.259, 22.805], [2.028, 8.519, 22.776], [2.001, 9.949, 20.854], [3.977, 0.012, 16.924], [3.993, 1.374, 18.895], [5.959, 2.767, 18.928], [5.993, 4.068, 16.935], [3.982, 0.022, 20.862], [3.984, 1.393, 22.806], [5.961, 2.768, 22.776], [5.883, 4.183, 20.854], [3.978, 5.611, 16.91], [3.898, 7.044, 18.992], [5.962, 8.512, 18.926], [5.881, 9.921, 16.84], [3.973, 5.615, 20.861], [3.994, 7.134, 22.693], [5.956, 8.531, 22.768], [5.994, 10.033, 20.939], [0.02, 0.008, 24.75], [7.99, 1.477, 26.821], [2.029, 2.76, 26.756], [1.998, 4.043, 24.753], [0.017, 0.033, 28.688], [0.01, 1.5, 30.53], [2.031, 2.756, 30.604], [2.101, 4.156, 28.693], [0.018, 5.616, 24.741], [0.106, 7.163, 26.72], [2.039, 8.522, 26.76], [2.111, 9.837, 24.767], [0.014, 5.616, 28.699], [7.984, 7.259, 30.634], [2.028, 8.519, 30.604], [2.001, 9.949, 28.682], [3.977, 0.012, 24.753], [3.993, 1.374, 26.723], [5.959, 2.767, 26.757], [5.993, 4.068, 24.764], [3.982, 0.022, 28.691], [3.984, 1.393, 30.635], [5.961, 2.768, 30.605], [5.883, 4.183, 28.682], [3.978, 5.611, 24.739], [3.898, 7.044, 26.82], [5.962, 8.512, 26.755], [5.881, 9.921, 24.669], [3.973, 5.615, 28.69], [3.994, 7.134, 30.522], [5.956, 8.531, 30.596], [5.994, 10.033, 28.768]]}, "superlattice_after_relaxing": {"cell_A": [[7.99, 0.0, 0.0], [0.0, 11.3, 0.0], [0.0, 0.0, 31.613]], "symbols": ["Si", "Ge", "Ge", "Ge", "Ge", "Ge", "Ge", "Ge", "Ge", "Ge", "Ge", "Ge", "Ge", "Ge", "Ge", "Ge", "Ge", "Ge", "Ge", "Ge", "Ge", "Ge", "Ge", "Ge", "Ge", "Ge", "Ge", "Ge", "Ge", "Ge", "Ge", "Ge", "Si", "Ge", "Ge", "Ge", "Ge", "Ge", "Ge", "Ge", "Ge", "Ge", "Ge", "Ge", "Ge", "Ge", "Ge", "Ge", "Ge", "Ge", "Ge", "Ge", "Ge", "Ge", "Ge", "Ge", "Ge", "Ge", "Ge", "Ge", "Ge", "Ge", "Ge", "Ge", "In", "P", "Ga", "P", "Ga", "P", "Ga", "P", "In", "P", "Ga", "P", "In", "P", "Al", "P", "Ga", "P", "Ga", "P", "Ga", "P", "Al", "P", "In", "P", "In", "P", "Ga", "P", "Al", "P", "In", "P", "Ga", "P", "Ga", "P", "Ga", "P", "In", "P", "Ga", "P", "In", "P", "Al", "P", "Ga", "P", "Ga", "P", "Ga", "P", "Al", "P", "In", "P", "In", "P", "Ga", "P", "Al", "P"], "positions_A": [[7.99, 11.38, 0.959], [-0.005, 1.519, 2.902], [1.985, 2.958, 2.961], [1.996, 4.306, 0.924], [-0.004, 11.43, 4.928], [-0.004, 1.518, 6.951], [1.989, 2.945, 6.967], [1.989, 4.358, 4.967], [-0.008, 5.73, 1.003], [-0.003, 7.195, 2.967], [1.988, 8.622, 2.957], [1.966, 9.973, 0.917], [-0.004, 5.777, 4.954], [-0.005, 7.198, 6.941], [1.99, 8.616, 6.967], [1.993, 10.017, 4.962], [3.995, 11.361, 0.99], [3.994, 1.557, 2.938], [5.999, 2.965, 2.953], [5.992, 4.29, 0.897], [3.991, 11.432, 4.936], [3.989, 1.54, 6.941], [5.992, 2.945, 6.968], [5.993, 4.358, 4.966], [4.001, 5.727, 0.971], [3.993, 7.207, 2.934], [5.997, 8.622, 2.975], [6.023, 9.971, 0.944], [3.991, 5.777, 4.931], [3.99, 7.201, 6.929], [5.991, 8.615, 6.966], [5.989, 10.018, 4.971], [7.987, 11.432, 8.915], [-0.004, 1.52, 10.872], [1.984, 2.954, 10.967], [1.993, 4.365, 8.96], [-0.005, 11.427, 12.874], [0.004, 1.498, 14.871], [2.014, 2.86, 14.922], [1.998, 4.379, 12.975], [-0.005, 5.776, 8.926], [-0.006, 7.18, 10.916], [1.984, 8.604, 10.963], [1.965, 10.041, 8.967], [-0.007, 5.792, 12.92], [-0.005, 7.18, 14.916], [2.016, 8.566, 14.954], [1.996, 10.024, 12.968], [3.99, 11.433, 8.944], [3.99, 1.552, 10.938], [5.997, 2.952, 10.973], [5.987, 4.366, 8.965], [3.993, 11.43, 12.923], [3.983, 1.419, 14.989], [5.97, 2.856, 14.958], [5.984, 4.367, 12.992], [3.989, 5.778, 8.915], [3.991, 7.202, 10.894], [5.996, 8.604, 10.936], [6.017, 10.045, 8.954], [3.994, 5.79, 12.883], [3.994, 7.139, 14.899], [5.97, 8.571, 14.899], [5.987, 10.022, 12.928], [0.029, -0.05, 16.94], [7.993, 1.347, 19.057], [2.035, 2.614, 18.966], [1.999, 3.96, 16.997], [0.02, -0.099, 20.917], [0.015, 1.373, 22.757], [2.035, 2.633, 22.799], [2.106, 4.034, 20.889], [0.02, 5.532, 16.911], [0.11, 7.042, 18.925], [2.043, 8.386, 18.969], [2.102, 9.757, 17.003], [0.018, 5.492, 20.9], [7.99, 7.128, 22.843], [2.032, 8.388, 22.798], [2.006, 9.823, 20.886], [3.975, -0.067, 16.947], [4.0, 1.234, 18.954], [5.962, 2.622, 18.97], [5.994, 3.994, 17.024], [3.988, -0.112, 20.914], [3.991, 1.272, 22.843], [5.969, 2.645, 22.798], [5.888, 4.06, 20.88], [3.978, 5.535, 16.942], [3.902, 6.922, 19.054], [5.965, 8.381, 18.936], [5.896, 9.844, 16.869], [3.979, 5.491, 20.915], [4.0, 7.007, 22.748], [5.964, 8.4, 22.792], [6.0, 9.899, 20.96], [0.025, -0.117, 24.809], [7.993, 1.353, 26.891], [2.036, 2.63, 26.758], [2.002, 3.923, 24.772], [0.02, -0.094, 28.768], [0.012, 1.359, 30.668], [2.016, 2.73, 30.657], [2.097, 4.02, 28.68], [0.022, 5.497, 24.787], [0.109, 7.048, 26.773], [2.043, 8.403, 26.763], [2.115, 9.713, 24.778], [0.019, 5.477, 28.739], [7.989, 7.101, 30.697], [2.01, 8.419, 30.6], [2.003, 9.824, 28.677], [3.984, -0.118, 24.777], [3.999, 1.242, 26.745], [5.961, 2.638, 26.751], [6.0, 3.948, 24.776], [3.982, -0.095, 28.723], [3.983, 1.355, 30.625], [5.974, 2.707, 30.598], [5.89, 4.058, 28.653], [3.985, 5.489, 24.796], [3.901, 6.926, 26.884], [5.963, 8.396, 26.777], [5.888, 9.796, 24.688], [3.971, 5.481, 28.751], [3.994, 7.021, 30.597], [5.978, 8.421, 30.639], [5.995, 9.908, 28.798]]}, "run_times": ["r²SCAN+rVV10 relaxation of a strained layer in VASP, 2 runs (32 atoms): 1,980 to 2,300 s each on 16 vCPUs (AMD EPYC).", "r²SCAN and HSE06 levels of a strained layer in VASP, 2 runs (32 atoms): 1,987 to 3,986 s each on 16 vCPUs (AMD EPYC).", "r²SCAN levels of a strained layer, without and with spin–orbit coupling, in VASP, 2 runs (32 atoms): 733 to 894 s each on 16 vCPUs (AMD EPYC, Intel Xeon).", "r²SCAN relaxation of the superlattice in VASP (128 atoms): 2,779 s on 60 vCPUs (AMD EPYC)."]}